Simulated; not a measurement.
{"formula": "C4H8Li2N8O10", "space_group": "P-1", "property": "electric field gradients and quadrupole couplings", "method": {"name": "r²SCAN+rVV10", "program": "dft", "known_error": "In our tests on 74 crystals, 83 quadrupole couplings of various elements lay typically 10% from the measured ones, and within 25% four times in five, though small ones can be far off."}, "notes": ["The gradients are for atoms at rest. Vzz is the tensor's principal value of largest size. A coupling is the size of eQVzz/h, for the isotope's tabulated quadrupole moment Q (Stone, IAEA, INDC(NDS)-0833, 2021). A site's number counts its element's sites in the structure's order.", "Our tests had no ²H, and no ¹⁴N in a molecule. Where water or a CH₃, NH₃ or NH₄ group turns, a measured coupling is an average, and can be far smaller.", "The remaining notes are on the crystal's structure and ground state.", "The gap in r²SCAN+rVV10 is typically 20 to 30% too narrow, by our tests."], "caution": "Some of these results are doubtful; see the notes after them.", "structure": {"cell": {"a": 3.38, "b": 7.111, "c": 12.326, "alpha": 81.39, "beta": 84.36, "gamma": 91.46}, "sites": [["Li", "2i", 0.0335, 0.0647, 0.2061], ["C", "2i", 0.0349, 0.4061, 0.5278], ["C", "2i", 0.0697, 0.6731, 0.3578], ["O", "2i", 0.0291, 0.1907, 0.0546], ["O", "2i", 0.2256, 0.1208, 0.5552], ["O", "2i", 0.2878, 0.824, 0.1504], ["O", "2i", 0.4687, 0.4458, 0.8796], ["O", "2i", 0.4784, 0.8055, 0.7502], ["N", "2i", 0.0501, 0.1507, 0.6567], ["N", "2i", 0.2122, 0.2767, 0.4776], ["N", "2i", 0.2582, 0.5693, 0.2864], ["N", "2i", 0.3565, 0.6541, 0.1846], ["H", "2i", 0.1367, 0.8475, -0.0012], ["H", "2i", 0.2071, 0.2897, 0.0114], ["H", "2i", 0.4436, 0.2322, 0.3212], ["H", "2i", 0.4477, 0.6841, 0.8003]], "relaxed_in": "r²SCAN+rVV10", "starting_structure": "a calculated one from the Materials Cloud three-dimensional crystals database, as copied in the data set Massive Atomic Diversity"}, "values": {"sites": {"Li": {"Vzz_1e21_V_per_m2": 0.11, "asymmetry": 0.91, "isotope": "7Li", "quadrupole_coupling_size_MHz": 0.106, "highest_NQR_line_MHz": 0.06}, "C1": {"Vzz_1e21_V_per_m2": 1.25, "asymmetry": 0.44}, "C2": {"Vzz_1e21_V_per_m2": 1.51, "asymmetry": 0.5}, "O1": {"Vzz_1e21_V_per_m2": -15.0, "asymmetry": 0.77, "isotope": "17O", "quadrupole_coupling_size_MHz": 9.31, "highest_NQR_line_MHz": 2.56}, "O2": {"Vzz_1e21_V_per_m2": 20.0, "asymmetry": 0.5, "isotope": "17O", "quadrupole_coupling_size_MHz": 12.4, "highest_NQR_line_MHz": 3.56}, "O3": {"Vzz_1e21_V_per_m2": 21.5, "asymmetry": 0.84, "isotope": "17O", "quadrupole_coupling_size_MHz": 13.3, "highest_NQR_line_MHz": 3.61}, "O4": {"Vzz_1e21_V_per_m2": 21.7, "asymmetry": 0.74, "isotope": "17O", "quadrupole_coupling_size_MHz": 13.5, "highest_NQR_line_MHz": 3.72}, "O5": {"Vzz_1e21_V_per_m2": -12.8, "asymmetry": 0.89, "isotope": "17O", "quadrupole_coupling_size_MHz": 7.94, "highest_NQR_line_MHz": 2.14}, "N1": {"Vzz_1e21_V_per_m2": 10.7, "asymmetry": 0.69, "Vzz_axis": "at 62° to its shortest bond (to C)", "isotope": "14N", "quadrupole_coupling_size_MHz": 5.31, "highest_NQR_line_MHz": 4.89}, "N2": {"Vzz_1e21_V_per_m2": -10.4, "asymmetry": 0.77, "Vzz_axis": "at 29° to its shortest bond (to C)", "isotope": "14N", "quadrupole_coupling_size_MHz": 5.16, "highest_NQR_line_MHz": 4.86}, "N3": {"Vzz_1e21_V_per_m2": 9.83, "asymmetry": 0.41, "Vzz_axis": "at 21° to its shortest bond (to N)", "isotope": "14N", "quadrupole_coupling_size_MHz": 4.86, "highest_NQR_line_MHz": 4.14}, "N4": {"Vzz_1e21_V_per_m2": 1.45, "asymmetry": 0.59, "Vzz_axis": "towards a neighbouring O", "isotope": "14N", "quadrupole_coupling_size_MHz": 0.718, "highest_NQR_line_MHz": 0.645}, "H1": {"Vzz_1e21_V_per_m2": 3.96, "asymmetry": 0.12, "isotope": "2H", "quadrupole_coupling_size_MHz": 0.273, "highest_NQR_line_MHz": 0.213}, "H2": {"Vzz_1e21_V_per_m2": 3.85, "asymmetry": 0.13, "isotope": "2H", "quadrupole_coupling_size_MHz": 0.266, "highest_NQR_line_MHz": 0.208}, "H3": {"Vzz_1e21_V_per_m2": 3.83, "asymmetry": 0.1, "isotope": "2H", "quadrupole_coupling_size_MHz": 0.265, "highest_NQR_line_MHz": 0.205}, "H4": {"Vzz_1e21_V_per_m2": 3.45, "asymmetry": 0.11, "isotope": "2H", "quadrupole_coupling_size_MHz": 0.238, "highest_NQR_line_MHz": 0.185}}}, "ground_state": {"method": "r²SCAN+rVV10", "program": "dft", "energy_above_hull_meV_per_atom": 493, "magnetic_order": "none"}, "notes_on_the_results": {"notes": ["By Löwdin's projections, N1's p orbital along the axis of Vzz holds 0.88 electrons, and the two across it 1.39 each on average; N2's p orbital along the axis of Vzz holds 1.50 electrons, and the two across it 1.04 each on average; N3's p orbital along the axis of Vzz holds 0.98 electrons, and the two across it 1.45 each on average. These counts move charge from anions to cations, so they compare only between sites with like neighbours, and to about 0.03 electron. In our tests such counts followed large changes of a gradient, but not always those of about 10%.", "Where the asymmetry is near 1, Vzz's sign and axis say little."]}, "run_times": {"this_property": ["r²SCAN+rVV10 single point with electric field gradients (32 atoms, 162 k-points): 41 s on 16 vCPUs (Intel Xeon).", "r²SCAN+rVV10 single point (32 atoms, 162 k-points): 17 s on 16 vCPUs (AMD EPYC).", "Together these used 15 vCPU-minutes."]}}